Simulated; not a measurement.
{"formula": "TlCoNpS3", "space_group": "Cmcm", "property": "effective masses", "method": {"name": "r²SCAN without spin–orbit coupling or phonons, as the bare bands' conductivity masses, averaged over each edge's carriers at 300 K", "program": "The DFT code and BoltzTraP2 26.3.1"}, "notes": ["A carrier's mass is the harmonic mean over directions.", "The distance to the next band is the least at one k-point, among the states within 0.1 eV of the edge.", "The moments are held in their order, which a real crystal may have lost at 300 K. Another order, even of nearly the same energy, can halve or double a heavy mass.", "Values are capped at 50 mₑ. A heavier mass is only rough, and the interpolation's noise can make it far too light.", "In reality an actinide's 5f bands are much changed by spin–orbit coupling and by correlation, which are left out, so the figures for any edge that is made of them are only a rough guide.", "The remaining notes are on the crystal's structure and ground state.", "A partly filled 5f shell has several states in r²SCAN, and a calculation can end in one that is up to 0.1 eV per atom above the lowest, with another gap and another ranking of the magnetic orders.", "The ground state's moments on neptunium are the spins alone, without the orbital moments that spin–orbit coupling brings. The real moments on neptunium, and their order, may be quite different, or they may vanish.", "r²SCAN puts the filled 5f levels of neptunium too high and the empty ones too low, so the real gap may be much wider than r²SCAN's.", "r²SCAN can choose the wrong magnetic order, or give one to a crystal that really has none.", "r²SCAN puts the magnetic metals Cr, Fe and Co too low in energy beside many of their compounds, so this crystal's energy above the hull may be too high."], "caution": "Some of these results are doubtful; see the notes after them.", "values": {"electron_mass_mₑ": 3.6, "electron_masses_by_direction_mₑ": {"along a": 2.2, "along c": 2.7, "along b": "over 50"}, "electron_density_of_states_mass_mₑ": 7.2, "effective_density_of_conduction_states_at_300_K_per_cm3": 4.8e+20, "distance_to_the_next_conduction_band_of_its_spin_eV": 0.0, "hole_mass_mₑ": 4.0, "hole_masses_by_direction_mₑ": {"along c": 2.1, "along a": 3.8, "along b": "over 50"}, "hole_density_of_states_mass_mₑ": 5.3, "effective_density_of_valence_states_at_300_K_per_cm3": 3.1e+20, "distance_to_the_next_valence_band_of_its_spin_eV": 0.1}, "structure": {"cell": {"a": 3.941, "b": 14.064, "c": 10.386}, "sites": [["Tl", "4c", 0, 0.2646, 0.25], ["Co", "4c", 0, 0.5447, 0.25], ["Np", "4a", 0, 0, 0], ["S", "4c", 0, 0.9458, 0.25], ["S", "8f", 0, 0.3745, 0.5614]], "relaxed_in": "r²SCAN", "starting_structure": "a calculated one from the Alexandria database"}, "ground_state": {"method": "r²SCAN", "program": "dft", "energy_above_hull_meV_per_atom": 19, "magnetic_order": "antiferromagnetic"}, "notes_on_the_results": {"notes": ["Electrons: 2.17 mₑ along a, 2.72 along c and 140 along b, with a harmonic mean of 3.59. Their density-of-states mass, with all bands and valleys, is 7.19 mₑ. At the edge's own wavevector, the next band of its spin lies 0.10 eV higher. Among the states within 0.1 eV of the edge, that vertical distance falls to zero.", "Holes: 2.06 mₑ along c, 3.83 along a and 120 along b, with a harmonic mean of 3.97. Their density-of-states mass, with all bands and valleys, is 5.32 mₑ. At the edge's own wavevector, the next band of its spin lies 0.37 eV lower. Among the states within 0.1 eV of the edge, that vertical distance falls to about 0.10 eV.", "HSE06 leaves no gap, so the real crystal may be a semimetal without these band edges.", "The magnetic cell is twice as large as the crystal's primitive cell. That folds the bands, so the next band can be the same one, brought from another wavevector."], "on_the_method": {"known_error": "We have no test on magnets or on bands as narrow as its electrons' and holes', whose masses depend strongly on the functional, and whose real carriers often hop as small polarons."}}, "run_times": {"this_property": ["r²SCAN single point with band energies, 7 runs (24 atoms, 72 k-points, spin-polarised): from 3.7 min (bands at 2 k-points) to 15 min (bands at 247 k-points) on 16 vCPUs, summing to 57 min.", "BoltzTraP2, band interpolation and Boltzmann transport (24 atoms, 20 bands, 489 irreducible k-points): 12 s on 4 vCPUs (Intel Xeon).", "Together these used 15 vCPU-hours."]}}